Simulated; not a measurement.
{"formula": "Ca4Zn3Sn", "space_group": "R-3m", "property": "relaxed structure and formation energy", "method": {"name": "r²SCAN", "program": "dft", "known_error": "On alloys and other crystals with few anions or none in our tests, it missed measured formation enthalpies by 0.05 eV per atom and volumes by 1.5% on average. Its competing phases and elements may have used any of our builds. Put on one zero, their energies agreed within 0.13 meV per atom in nine of ten, but about one magnetic run in fifty ended in another state."}, "notes": ["A learned potential took the relaxation's first steps, and DFT finished it. No distortion of lower symmetry was looked for, except any that an order of spins or orbitals brings, so the crystal may be unstable against one.", "The values with spin–orbit coupling rest on a further run, with no atom moved. All the others leave it out.", "The hull is built from a list of measured and predicted phases of these elements, in the same method. Most of those were relaxed by a learned potential and then loosely by DFT, which in a few left the potential's cell as it was.", "The states at the Fermi level are averaged over about 0.1 eV.", "A label such as Ca1 counts that element's sites, in the structure's order.", "The formation energy is relative to fcc Ca, hcp Zn and grey Sn.", "Our list of phases has no other structure of this formula, so none was compared.", "r²SCAN puts grey tin, the reference for Sn, about 0.1 eV per atom too far below white tin, the metal (against the real difference in Mehl et al., arXiv:2010.07168). So a metal's formation energy can be about 0.1 eV too high for each Sn atom, as our fit to measured intermetallics also finds, with a wide scatter. That changes its energy above the hull only where elemental Sn is a competing phase."], "structure": {"cell": {"a": 5.227, "c": 25.782}, "sites": [["Ca", "6c", 0, 0, 0.1227], ["Ca", "6c", 0, 0, 0.3735], ["Zn", "3a", 0, 0, 0], ["Zn", "6c", 0, 0, 0.2538], ["Sn", "3b", 0, 0, 0.5]], "relaxed_in": "r²SCAN", "before_relaxation": {"source": "a calculated one from the Alexandria database", "space_group": "R-3m", "cell": {"a": 5.255, "c": 25.954}, "sites": [["Ca", "6c", 0, 0, 0.1227], ["Ca", "6c", 0, 0, 0.3734], ["Zn", "3a", 0, 0, 0], ["Zn", "6c", 0, 0, 0.2531], ["Sn", "3b", 0, 0, 0.5]]}}, "values": {"formation_energy_eV_per_atom": -0.372, "energy_above_hull_meV_per_atom": 97, "cohesive_energy_eV_per_atom": 2.37, "band_gap_eV": 0.0, "states_at_fermi_level_per_eV_per_atom": 0.61, "unenhanced_sommerfeld_coefficient_mJ_per_K2_per_mol_of_atoms": 1.45, "density_g_per_cm3": 3.88, "volume_Å3_per_atom": 25.42, "magnetic_order": "none", "formation_energy_with_spin_orbit_eV_per_atom": -0.373, "band_gap_with_spin_orbit_eV": 0.0, "states_at_fermi_level_with_spin_orbit_per_eV_per_atom": 0.61, "dimensions_of_bonding": 3, "is_polar": false, "nearest_neighbours_Å": {"Ca–Zn": 3.09, "Ca–Sn": 3.22}, "neighbours": {"Ca1": "5 Zn (1 at 3.16, 3 at 3.22 and 1 at 3.38 Å), 3 Sn at 3.22 Å and 6 Ca (3 at 3.69 and 3 at 3.78 Å)", "Ca2": "7 Zn (1 at 3.09, 3 at 3.18 and 3 at 3.19 Å), 1 Sn at 3.26 Å and 6 Ca (3 at 3.66 and 3 at 3.69 Å)", "Zn1": "8 Ca (2 at 3.16 and 6 at 3.19 Å)", "Zn2": "8 Ca at 3.09 to 3.38 Å", "Sn": "8 Ca (6 at 3.22 and 2 at 3.26 Å) [cube]"}, "shortest_distances_of_other_pairs_Å": {"Zn–Zn": 3.65, "Zn–Sn": 3.76}, "lowest_mixture_of_other_formulas": [{"formula": "Ca2Sn", "space_group": "Pnma", "share_of_atoms": 0.375, "formation_energy_eV_per_atom": -0.766, "structure_is_from": "the Materials Project"}, {"formula": "CaZn2", "space_group": "Imma", "share_of_atoms": 0.375, "formation_energy_eV_per_atom": -0.318, "structure_is_from": "the Materials Project"}, {"formula": "CaZn", "space_group": "Pnma", "share_of_atoms": 0.25, "formation_energy_eV_per_atom": -0.252, "structure_is_by_analogy": true}], "energy_above_that_mixture_meV_per_atom": 97}, "notes_on_the_results": {"notes": ["No lower state came from starting with parallel spins."]}, "run_times": {"relaxation_and_ground_state": ["The learned potential PET-MAD, first guess at the structure, which DFT may not use (8 atoms): 15 s on 4 vCPUs (AMD EPYC).", "r²SCAN single point, 5 runs (8 atoms): from 9 s (196 k-points, light settings) to 15 s (196 k-points, spin-polarised, light settings) on 4 vCPUs (AMD EPYC), summing to 64 s.", "r²SCAN relaxation (8 atoms, 196 k-points, 4 steps): 18 s on 4 vCPUs (AMD EPYC).", "r²SCAN single point with band energies (8 atoms, 256 k-points, bands at 150 k-points): 11 s on 16 vCPUs (AMD EPYC).", "r²SCAN single point with density of states (8 atoms, 108 k-points, 864-point k-mesh for the density of states): 20 s on 4 vCPUs (AMD EPYC).", "r²SCAN+SOC single point with density of states (8 atoms, 108 k-points, 864-point k-mesh for the density of states): 20 s on 16 vCPUs (AMD EPYC).", "Together these used 16 vCPU-minutes."]}}